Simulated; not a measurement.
{"formula": "RbGeSbSe3", "space_group": "P2_1/m", "property": "relaxed structure and formation energy", "method": {"name": "r²SCAN+rVV10", "program": "dft"}, "notes": ["A learned potential took the relaxation's first steps, and DFT finished it. No distortion of lower symmetry was looked for, except any that an order of spins or orbitals brings, so the crystal may be unstable against one.", "The values with spin–orbit coupling rest on a further run, with no atom moved. All the others leave it out.", "The hull is built from a list of measured and predicted phases of these elements, in the same method. Most of those were relaxed by a learned potential and then loosely by DFT, which in a few left the potential's cell as it was.", "A label such as Se1 counts that element's sites, in the structure's order.", "Our list of phases has no other structure of this formula, so none was compared.", "Without spin–orbit coupling, a narrow gap in r²SCAN+rVV10 of a compound of Sb, Te, Hg or Tl can be too wide as well as too narrow."], "values": {"formation_energy_eV_per_atom": -0.595, "energy_above_hull_meV_per_atom": 54, "cohesive_energy_eV_per_atom": 3.23, "band_gap_eV": 0.89, "gap_is_direct": false, "least_direct_gap_eV": 1.11, "density_g_per_cm3": 4.72, "volume_Å3_per_atom": 30.28, "magnetic_order": "none", "formation_energy_with_spin_orbit_eV_per_atom": -0.589, "band_gap_with_spin_orbit_eV": 0.87, "least_direct_gap_with_spin_orbit_eV": 1.09, "dimensions_of_bonding": 3, "is_polar": false, "nearest_neighbours_Å": {"Ge–Se": 2.46, "Sb–Se": 2.77, "Rb–Se": 3.46}, "neighbours": {"Rb": "7 Se at 3.46 to 3.64 Å and 1 Ge at 3.50 Å", "Ge": "3 Se (1 at 2.46 and 2 at 2.64 Å) and 2 Ge at 2.88 Å [GeSe₃, with angles of 98 and 101°]", "Sb": "6 Se at 2.77 to 2.95 Å [SbSe₆ octahedron, angles 85 to 92°]", "Se1": "1 Ge at 2.46 Å, 2 Sb at 2.88 Å and 2 Rb at 3.50 Å", "Se2": "3 Sb (1 at 2.77 and 2 at 2.85 Å) and 2 Rb at 3.46 Å", "Se3": "2 Ge at 2.64 Å (98° apart), 1 Sb at 2.95 Å and 3 Rb (1 at 3.51 and 2 at 3.64 Å)"}, "shortest_distances_of_other_pairs_Å": {"Ge–Sb": 3.76, "Sb–Sb": 3.94, "Rb–Rb": 3.99}, "lowest_mixture_of_other_formulas": [{"formula": "Rb2Ge2Se5", "space_group": "C2/c", "share_of_atoms": 0.75, "formation_energy_eV_per_atom": -0.811, "structure_is_from": "the Materials Project"}, {"formula": "Sb2Se3", "space_group": "Pnma", "share_of_atoms": 0.139, "formation_energy_eV_per_atom": -0.289, "structure_is_from": "the Materials Project"}, {"formula": "Sb", "share_of_atoms": 0.111}], "energy_above_that_mixture_meV_per_atom": 54}, "structure": {"cell": {"a": 8.696, "b": 3.992, "c": 11.225, "beta": 111.2}, "sites": [["Rb", "2e", 0.2368, 0.25, 0.2843], ["Ge", "2e", 0.1248, 0.25, 0.5544], ["Sb", "2e", 0.6307, 0.25, 0.1551], ["Se", "2e", 0.1132, 0.25, 0.7704], ["Se", "2e", 0.6204, 0.25, 0.9055], ["Se", "2e", 0.6684, 0.25, 0.4267]], "relaxed_in": "r²SCAN+rVV10", "before_relaxation": {"source": "a calculated one from the Alexandria database", "space_group": "P2_1/m", "cell": {"a": 8.916, "b": 4.063, "c": 11.441, "beta": 111.14}, "sites": [["Rb", "2e", 0.2408, 0.25, 0.2862], ["Ge", "2e", 0.1242, 0.25, 0.5591], ["Sb", "2e", 0.6349, 0.25, 0.1539], ["Se", "2e", 0.1113, 0.25, 0.7732], ["Se", "2e", 0.6074, 0.25, 0.899], ["Se", "2e", 0.6721, 0.25, 0.4197]]}}, "notes_on_the_results": {"notes": ["Through its 3 Se, Ge shares edges with 2 Sb, and corners with 2 Ge (Ge–Se–Ge 98°). Through its 6 Se, Sb shares edges with 2 Ge and 4 Sb. That count leaves out Rb.", "The formation energy is relative to bcc Rb, diamond Ge, rhombohedral Sb and trigonal Se.", "No moments survive from a start with parallel spins.", "The band gap is indirect, from a point near k = (0.5, 0.17, 0) to a point near k = (0.03, 0, −0.23). The least direct gap lies at a point near k = (0.01, 0, −0.11). Here k is in the reciprocal axes of the conventional cell."], "on_the_method": {"known_error": "On compounds with a large volume per atom in our tests, it missed measured formation enthalpies by 0.06 eV per atom and volumes by 1.7% on average. Its competing phases and elements may have used any of our builds. Put on one zero, their energies agreed within 0.13 meV per atom in nine of ten, but about one magnetic run in fifty ended in another state."}}, "run_times": {"relaxation_and_ground_state": ["The learned potential PET-MAD, first guess at the structure, which DFT may not use (12 atoms): 9 s on 4 vCPUs (AMD EPYC).", "r²SCAN+rVV10 single point, 2 runs (12 atoms): 18 s (40 k-points) and 31 s (30 k-points, spin-polarised) on 4 vCPUs (Intel Xeon).", "r²SCAN+rVV10 single point (12 atoms, 120 k-points): 6 s on 16 vCPUs (AMD EPYC).", "r²SCAN+rVV10 relaxation (12 atoms, 30 k-points, 9 steps): 14 s on 16 vCPUs (Intel Xeon).", "r²SCAN+rVV10 single point with band energies, 3 runs (12 atoms, 60 k-points): from 9 s (bands at 26 k-points) to 23 s (bands at 123 k-points) on 16 vCPUs (Intel Xeon), summing to 43 s.", "r²SCAN+rVV10+SOC single point with band energies (12 atoms, 40 k-points, bands at 17 k-points): 19 s on 16 vCPUs (Intel Xeon).", "Together these used 26 vCPU-minutes."]}}